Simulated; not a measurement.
{"material": "amorphous Sn₆₂Ge₁₆In₁₁Zn₁₁ oxide", "family": "amorphous oxide semiconductors", "design": {"base": "Sn", "second": "In", "second_percent": 11, "third": "Zn", "third_percent": 11, "fourth": "Ge", "fourth_percent": 16}, "nominal_atomic_percent": {"Ge": 5.64, "In": 3.88, "O": 64.73, "Sn": 21.87, "Zn": 3.88}, "method": "One cell of this glass, which learned potentials quenched from the melt and DFT then relaxed. One cell's values scatter about the glass's. Springs kept the hot anions from pairing. So fast a quench leaves more disorder than a real glass has, and the composition may really crystallise or unmix. VASP then calculated the cells in r²SCAN+rVV10 at one k-point, without spin. A cell counts as relaxed if no force is over 0.15 eV/Å. A learned potential proposes how the ions follow a strain or a field, and directions in which it slides are pinned. That can leave one cell's modulus a fifth too high. The moduli are Voigt's averages, an upper bound. Neighbours are counted within 1.32 times the cation's usual distance to its three nearest anions, and their means are over the cations. The mean bond length averages each kind of bond's median. The formation energy is from the elements' crystals and molecules, whose runs had their own cutoff and k-meshes, with no correction. The electrons' responses are plain r²SCAN's. The spectrum is of independent electrons on a finer mesh, with the empty bands raised by HSE06's shift. Tauc's line is fitted where α is 30,000 to 200,000 per cm, and no gap is given where it ends well below the cells' lowest transitions. The index is at 633 nm, from ε∞ in a finite field, with that spectrum's dispersion.", "check_against_measurements": {"summary": "Against measurements on dense films and bulk glasses of oxides and oxynitrides, this method's mean error, and its root-mean-square error in a change, were: density 1% low and 5% (45 cases); Young's modulus 18% low and 21% (29 cases); index 1% high and 3% (34 cases); dielectric constant κ 3% low and 37% (76 cases); Tauc gap 13% low and 23% (31 cases, and 1 with no value). Over amorphous materials of all sorts, they were 1% high and 2% for 50 bond lengths, and 1% high and 13% for 53 coordination numbers. No formation energy or thermal conductivity was compared.", "properties": {"density": {"bar": "met", "least_change_taken_as_resolved": "12%"}, "Young's modulus": {"bar": "missed, with an error in a change of 21% (23% among films), against a bar of 11% and 64% for predicting no change", "least_change_taken_as_resolved": "26%"}, "refractive index": {"bar": "missed, with an error in a change of 4.1% among films, against a bar of 3.5% and 19% for predicting no change", "least_change_taken_as_resolved": "7%"}, "dielectric constant κ": {"bar": "missed, with an error in a change of 37% (45% among films), against a bar of 15% and 90% for predicting no change", "least_change_taken_as_resolved": "57%"}, "mean bond length": {"bar": "missed, with an error in a change of 2.7% among films, against a bar of 2% and 22% for predicting no change", "least_change_taken_as_resolved": "4%"}, "mean coordination number": {"bar": "missed, with an error in a change of 13% (15% among films), against a bar of 10% and 69% for predicting no change", "least_change_taken_as_resolved": "17%"}}}, "atoms_in_the_cell": {"Ge": 5, "In": 4, "O": 64, "Sn": 22, "Zn": 4}, "density_g_per_cm3": 6.255, "youngs_modulus_gpa": 116.236, "mean_coordination": 5.686, "mean_bond_length_angstrom": 2.049, "formation_energy_ev_per_atom": -1.735, "bulk_modulus_gpa": 106.526, "shear_modulus_gpa": 44.091, "failures": [], "structure_from_the_learned_potential": {"cubic_cell_side_angstrom": 10.817, "positions_angstrom": {"Ge": [[1.748, 4.223, 4.351], [1.315, 4.486, 0.198], [1.967, 1.316, 9.215], [8.82, 5.061, 0.315], [5.688, 8.884, 2.759]], "In": [[2.498, 9.927, 6.853], [6.254, 0.433, 0.181], [7.771, 1.028, 3.675], [8.463, 2.563, 8.346]], "O": [[2.782, 0.653, 10.666], [4.087, 3.644, 7.851], [2.034, 3.683, 6.088], [2.198, 0.331, 2.576], [1.296, 2.871, 8.867], [1.444, 8.091, 3.545], [4.439, 9.383, 4.025], [0.915, 10.785, 8.884], [4.637, 7.391, 2.523], [1.372, 2.811, 0.823], [4.881, 4.754, 2.063], [0.017, 6.215, 6.655], [2.405, 7.872, 9.46], [7.4, 4.821, 1.345], [10.097, 4.032, 0.932], [4.493, 7.353, 10.773], [5.006, 10.126, 9.604], [7.094, 9.466, 7.325], [0.479, 5.384, 9.602], [10.562, 0.275, 0.974], [6.692, 2.74, 3.778], [2.469, 5.766, 7.75], [7.077, 10.125, 2.72], [9.539, 7.534, 4.79], [4.904, 9.874, 1.352], [1.728, 8.869, 0.863], [2.801, 0.755, 5.392], [6.538, 1.498, 9.024], [3.2, 0.909, 7.967], [6.858, 3.874, 7.619], [6.703, 8.153, 4.37], [0.108, 1.724, 5.692], [9.172, 0.49, 7.912], [4.941, 2.289, 0.334], [4.675, 3.826, 5.328], [7.005, 7.79, 1.811], [8.023, 10.12, 10.525], [2.503, 8.028, 5.916], [2.974, 4.513, 10.386], [7.183, 6.967, 10.21], [4.537, 9.47, 6.914], [0.384, 9.437, 6.616], [8.413, 4.578, 9.498], [1.377, 5.985, 1.142], [9.586, 6.616, 0.559], [8.387, 10.305, 4.979], [7.471, 6.738, 7.042], [4.816, 6.795, 5.36], [9.887, 3.747, 7.18], [2.667, 5.694, 4.59], [0.037, 10.377, 4.096], [10.129, 8.661, 9.986], [5.505, 5.003, 10.002], [4.57, 1.725, 2.719], [7.515, 1.799, 1.411], [9.59, 2.093, 3.261], [8.135, 4.575, 5.093], [9.615, 8.788, 2.055], [2.178, 2.859, 3.402], [5.012, 6.459, 7.894], [9.443, 1.851, 10.083], [8.21, 1.978, 5.825], [0.061, 4.583, 4.272], [5.5, 1.464, 6.331]], "Sn": [[0.808, 4.573, 7.726], [5.983, 3.151, 1.959], [0.729, 7.337, 10.615], [6.608, 3.292, 5.703], [3.021, 1.891, 1.478], [3.373, 7.585, 4.069], [6.877, 5.692, 8.638], [8.462, 8.76, 3.684], [3.653, 6.107, 9.428], [5.794, 6.21, 1.046], [9.691, 2.091, 1.247], [8.408, 8.269, 0.347], [5.762, 0.016, 7.823], [3.911, 5.347, 6.428], [3.575, 9.213, 10.733], [6.044, 8.081, 6.35], [9.673, 3.244, 5.124], [0.579, 7.75, 5.452], [0.679, 9.741, 2.338], [9.895, 10.701, 9.737], [9.9, 0.067, 6.103], [3.619, 2.284, 6.455]], "Zn": [[8.951, 6.06, 6.013], [1.212, 1.224, 4.157], [5.148, 3.113, 9.372], [3.89, 0.337, 3.817]]}}, "structure_relaxed_by_dft": {"cubic_cell_side_angstrom": 10.78, "positions_angstrom": {"Ge": [[1.761, 4.234, 4.336], [1.27, 4.463, 0.234], [2.0, 1.309, 9.22], [8.769, 5.034, 0.297], [5.756, 8.824, 2.751]], "In": [[2.465, 9.891, 6.936], [6.25, 0.411, 0.215], [7.763, 1.034, 3.637], [8.417, 2.565, 8.332]], "O": [[2.756, 0.621, 10.696], [4.068, 3.652, 7.838], [1.987, 3.632, 6.059], [2.109, 0.322, 2.668], [1.307, 2.848, 8.848], [1.476, 8.171, 3.586], [4.537, 9.357, 4.059], [0.967, 10.726, 8.817], [4.618, 7.363, 2.538], [1.331, 2.769, 0.863], [4.825, 4.711, 2.067], [10.776, 6.17, 6.647], [2.394, 7.852, 9.392], [7.358, 4.802, 1.346], [10.072, 4.037, 0.924], [4.444, 7.307, 10.751], [4.995, 10.077, 9.588], [7.091, 9.446, 7.364], [0.477, 5.362, 9.567], [10.551, 0.256, 0.948], [6.662, 2.729, 3.759], [2.451, 5.733, 7.711], [7.145, 10.095, 2.632], [9.545, 7.503, 4.751], [4.894, 9.836, 1.384], [1.741, 8.815, 0.86], [2.768, 0.739, 5.425], [6.511, 1.513, 9.011], [3.269, 0.93, 7.998], [6.817, 3.883, 7.571], [6.811, 8.119, 4.287], [0.078, 1.64, 5.605], [9.133, 0.497, 7.917], [4.903, 2.261, 0.353], [4.639, 3.838, 5.311], [6.938, 7.748, 1.713], [8.009, 10.094, 10.47], [2.518, 8.0, 5.959], [2.94, 4.478, 10.387], [7.155, 6.96, 10.101], [4.532, 9.462, 6.874], [0.369, 9.447, 6.498], [8.363, 4.54, 9.446], [1.368, 5.987, 1.155], [9.544, 6.581, 0.48], [8.149, 10.294, 5.077], [7.431, 6.737, 6.983], [4.854, 6.802, 5.33], [9.879, 3.674, 7.149], [2.645, 5.722, 4.61], [10.376, 10.202, 3.922], [10.107, 8.625, 9.875], [5.478, 4.98, 9.983], [4.571, 1.671, 2.736], [7.519, 1.818, 1.382], [9.578, 2.111, 3.238], [8.101, 4.557, 5.05], [9.606, 8.663, 1.94], [2.228, 2.873, 3.39], [4.974, 6.442, 7.885], [9.463, 1.86, 10.041], [8.188, 1.988, 5.831], [0.068, 4.571, 4.226], [5.478, 1.473, 6.294]], "Sn": [[0.804, 4.542, 7.706], [5.968, 3.135, 1.94], [0.723, 7.31, 10.553], [6.575, 3.284, 5.673], [3.004, 1.874, 1.529], [3.393, 7.613, 4.09], [6.836, 5.687, 8.581], [8.607, 8.872, 3.678], [3.622, 6.058, 9.399], [5.736, 6.175, 1.057], [9.721, 2.086, 1.231], [8.37, 8.23, 0.294], [5.733, 0.031, 7.815], [3.927, 5.379, 6.411], [3.578, 9.169, 10.718], [6.089, 8.13, 6.252], [9.648, 3.243, 5.102], [0.602, 7.692, 5.468], [0.648, 9.677, 2.301], [9.887, 10.661, 9.697], [9.748, 0.06, 6.097], [3.598, 2.293, 6.453]], "Zn": [[8.891, 6.068, 5.935], [1.228, 1.244, 4.158], [5.117, 3.093, 9.36], [3.938, 0.331, 3.909]]}}, "run_times": ["melt and quench on the learned potential PET-MAD-S 1.6 (with VASP's single points, to correct its pressure), 6 runs (99 to 102 atoms): 2,143 to 4,397 s each on 16 vCPUs (AMD EPYC, Intel Xeon).", "r²SCAN+rVV10 relaxation in VASP, 6 runs (99 to 102 atoms): 851 to 2,162 s each on 16 vCPUs (AMD EPYC, Intel Xeon).", "r²SCAN response to a field in VASP, 4 runs (99 to 102 atoms): 1,487 to 3,214 s each on 16 vCPUs (AMD EPYC, Intel Xeon).", "r²SCAN+rVV10 force constants in VASP, 4 runs (99 to 102 atoms): 1,413 to 2,149 s each on 16 vCPUs (AMD EPYC, Intel Xeon).", "r²SCAN+rVV10 elastic constants in VASP, 6 runs (99 to 102 atoms): 2,055 to 3,274 s each on 16 vCPUs (AMD EPYC, Intel Xeon).", "HSE06 levels in VASP, 4 runs (99 to 102 atoms): 208 to 319 s each on 16 vCPUs (AMD EPYC, Intel Xeon).", "r²SCAN optical spectrum in VASP, 4 runs (99 to 102 atoms): 1,425 to 2,307 s each on 16 vCPUs (AMD EPYC, Intel Xeon)."]}